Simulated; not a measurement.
{"material": "amorphous Dy₀.₆Ga₀.₄O₁.₅ on 4H-SiC", "family": "amorphous insulators on GaN and silicon carbide", "design": {"channel": "4H-SiC", "host": "Dy", "guest": "Ga", "share": 0.4, "nitrogen": 0}, "what": "one periodic stack of amorphous Dy₀.₆Ga₀.₄O₁.₅ and 4H-SiC(0001), with two interfaces", "formula": "Dy24Ga16C120H24O72Si120", "method": "Quenched from the melt with the learned potential PET-MAD, and partly relaxed in r²SCAN (our DFT code) with the channel's inner planes held. The barriers use this stack's line-up, HSE06 edges for the channel, and dielectric-dependent PBE0 edges for the vibrating glass. The channel is two mirrored halves, whose backs are capped with hydrogen and face each other across a gap.", "check_against_measurements": {"summary": "Barriers for holes were compared with 18 photoemission values from three groups, mostly of simple oxides on GaN. A change of insulator within one group's values was 0.63 eV off, against 1.03 eV for predicting no change, but among the metal oxides alone it was hardly better than predicting no change. Barriers for electrons failed the same check (1.6 eV off, no better than no change), and oxynitrides, the interface's own dipole and the other properties are unchecked.", "properties": {"barrier for holes": {"bar": "missed, with an error in a change of 0.63 eV, where 0.5 was allowed and predicting no change gives 1.03", "least_change_taken_as_resolved": "0.65 eV"}}, "failed": {"barrier for electrons": "an error in a change of 1.63 eV, against a bar of 0.50 and 1.60 for predicting no change"}}, "known_limit": "Against 12 measured cases on GaN and SiC, ten of this method's conduction edges were within about 0.8 eV, as often high as low. MgO's was about 3 eV too low, and that of an oxide of Al and Ti 1.5 eV too high. So a change in the barrier for electrons between insulators was no better than predicting none. Where our DFT code holds a lanthanide's 4f shell in the core, it uses pslibrary's PAW files with an added f projector. That projector was set by agreement with VASP, so a repeat in VASP isn't wholly independent.", "caveats": ["The learned potential treated Dy as Y. DFT has Dy with its 4f shell in the core, so the edges leave out any 4f levels.", "By our own rule, a cell is partly crystallised if its cations' strongest Bragg peak is over half a perfect crystal's. Glassy ones have 0.15 to 0.4 of it, and some lie between.", "The hybrid's gaps of these glasses can miss those of real films by about 2 eV either way. Silica's is 9.9 eV against a measured 8.9 (Afanas'ev and Stesmans, 2000), and MgO's barriers on GaN are 2.3 eV for holes and 0.1 for electrons, against a measured 1.2 and 2.8 (Supardan and colleagues, 2019)."], "quench_ps": 13.8, "partly_crystallised": false, "strongest_bragg_peak_of_the_cations": 0.233, "barriers_ev": {"electrons": -0.276, "holes": 2.475}, "r2scan_gap_at_one_k_point_ev": 2.333, "largest_force_left_ev_angstrom": 0.075, "structure_from_learned_potential": {"lattice_angstrom": [[9.228, 5.328, 0.0], [-9.228, 5.328, 0.0], [0.0, 0.0, 45.401]], "sites_fractional": [["Si", 0.0063, 0.5055, 0.6043], ["Si", 0.1691, 0.8348, 0.6045], ["Si", 0.0, 0.0035, 0.6049], ["Si", 0.1683, 0.3389, 0.6038], ["Si", 0.3371, 0.6687, 0.6017], ["Si", 0.3358, 0.17, 0.6054], ["Si", 0.5, 0.5007, 0.6052], ["Si", 0.6667, 0.8352, 0.6031], ["Si", 0.5032, 0.0052, 0.6033], ["Si", 0.6712, 0.3402, 0.6035], ["Si", 0.8337, 0.6708, 0.605], ["Si", 0.8312, 0.1693, 0.6014], ["C", 0.1696, 0.6693, 0.5895], ["C", 0.3347, 0.0026, 0.5904], ["C", 0.1674, 0.1696, 0.5911], ["C", 0.3355, 0.5009, 0.5894], ["C", 0.502, 0.8377, 0.5893], ["C", 0.5019, 0.3359, 0.5907], ["C", 0.6665, 0.6674, 0.5903], ["C", 0.8349, 0.0023, 0.5897], ["C", 0.6666, 0.1716, 0.5888], ["C", 0.8386, 0.5063, 0.5907], ["C", 0.0012, 0.837, 0.591], ["C", 0.0009, 0.3367, 0.5896], ["Si", 0.1667, 0.6671, 0.5481], ["Si", 0.3334, 0.0005, 0.5486], ["Si", 0.1666, 0.1669, 0.5488], ["Si", 0.3338, 0.4997, 0.5481], ["Si", 0.5002, 0.8341, 0.5479], ["Si", 0.5001, 0.3337, 0.5487], ["Si", 0.6664, 0.6662, 0.5486], ["Si", 0.834, 0.0001, 0.5481], ["Si", 0.6661, 0.1676, 0.5477], ["Si", 0.8344, 0.5013, 0.5486], ["Si", 0.0, 0.8341, 0.5488], ["Si", 0.0003, 0.3344, 0.5481], ["C", 0.1667, 0.5, 0.5344], ["C", 0.3333, 0.8333, 0.5344], ["C", 0.1667, 1.0, 0.5344], ["C", 0.3333, 0.3333, 0.5344], ["C", 0.5, 0.6667, 0.5344], ["C", 0.5, 0.1667, 0.5344], ["C", 0.6667, 0.5, 0.5344], ["C", 0.8333, 0.8333, 0.5344], ["C", 0.6667, 1.0, 0.5344], ["C", 0.8333, 0.3333, 0.5344], ["C", 0.0, 0.6667, 0.5344], ["C", 0.0, 0.1667, 0.5344], ["Si", 0.1667, 0.5, 0.4927], ["Si", 0.3333, 0.8333, 0.4927], ["Si", 0.1667, 1.0, 0.4927], ["Si", 0.3333, 0.3333, 0.4927], ["Si", 0.5, 0.6667, 0.4927], ["Si", 0.5, 0.1667, 0.4927], ["Si", 0.6667, 0.5, 0.4927], ["Si", 0.8333, 0.8333, 0.4927], ["Si", 0.6667, 1.0, 0.4927], ["Si", 0.8333, 0.3333, 0.4927], ["Si", 0.0, 0.6667, 0.4927], ["Si", 0.0, 0.1667, 0.4927], ["C", 0.1667, 0.6667, 0.4788], ["C", 0.3333, 0.0, 0.4788], ["C", 0.1667, 0.1667, 0.4788], ["C", 0.3333, 0.5, 0.4788], ["C", 0.5, 0.8333, 0.4788], ["C", 0.5, 0.3333, 0.4788], ["C", 0.6667, 0.6667, 0.4788], ["C", 0.8333, 0.0, 0.4788], ["C", 0.6667, 0.1667, 0.4788], ["C", 0.8333, 0.5, 0.4788], ["C", 0.0, 0.8333, 0.4788], ["C", 0.0, 0.3333, 0.4788], ["Si", 0.1667, 0.6667, 0.4372], ["Si", 0.3333, 0.0, 0.4372], ["Si", 0.1667, 0.1667, 0.4372], ["Si", 0.3333, 0.5, 0.4372], ["Si", 0.5, 0.8333, 0.4372], ["Si", 0.5, 0.3333, 0.4372], ["Si", 0.6667, 0.6667, 0.4372], ["Si", 0.8333, 0.0, 0.4372], ["Si", 0.6667, 0.1667, 0.4372], ["Si", 0.8333, 0.5, 0.4372], ["Si", 0.0, 0.8333, 0.4372], ["Si", 0.0, 0.3333, 0.4372], ["C", 1.0, 0.5, 0.4235], ["C", 0.1667, 0.8333, 0.4235], ["C", 0.0, 0.0, 0.4235], ["C", 0.1667, 0.3333, 0.4235], ["C", 0.3333, 0.6667, 0.4235], ["C", 0.3333, 0.1667, 0.4235], ["C", 0.5, 0.5, 0.4235], ["C", 0.6667, 0.8333, 0.4235], ["C", 0.5, 1.0, 0.4235], ["C", 0.6667, 0.3333, 0.4235], ["C", 0.8333, 0.6667, 0.4235], ["C", 0.8333, 0.1667, 0.4235], ["Si", 1.0, 0.5, 0.3818], ["Si", 0.1667, 0.8333, 0.3818], ["Si", 0.0, 0.0, 0.3818], ["Si", 0.1667, 0.3333, 0.3818], ["Si", 0.3333, 0.6667, 0.3818], ["Si", 0.3333, 0.1667, 0.3818], ["Si", 0.5, 0.5, 0.3818], ["Si", 0.6667, 0.8333, 0.3818], ["Si", 0.5, 1.0, 0.3818], ["Si", 0.6667, 0.3333, 0.3818], ["Si", 0.8333, 0.6667, 0.3818], ["Si", 0.8333, 0.1667, 0.3818], ["C", 0.1667, 0.6667, 0.3679], ["C", 0.3333, 0.0, 0.3679], ["C", 0.1667, 0.1667, 0.3679], ["C", 0.3333, 0.5, 0.3679], ["C", 0.5, 0.8333, 0.3679], ["C", 0.5, 0.3333, 0.3679], ["C", 0.6667, 0.6667, 0.3679], ["C", 0.8333, 0.0, 0.3679], ["C", 0.6667, 0.1667, 0.3679], ["C", 0.8333, 0.5, 0.3679], ["C", 0.0, 0.8333, 0.3679], ["C", 0.0, 0.3333, 0.3679], ["H", 0.1667, 0.6667, 0.3443], ["H", 0.3333, 0.0, 0.3443], ["H", 0.1667, 0.1667, 0.3443], ["H", 0.3333, 0.5, 0.3443], ["H", 0.5, 0.8333, 0.3443], ["H", 0.5, 0.3333, 0.3443], ["H", 0.6667, 0.6667, 0.3443], ["H", 0.8333, 0.0, 0.3443], ["H", 0.6667, 0.1667, 0.3443], ["H", 0.8333, 0.5, 0.3443], ["H", 0.0, 0.8333, 0.3443], ["H", 0.0, 0.3333, 0.3443], ["Si", 0.998, 0.5026, 0.0006], ["Si", 0.1659, 0.837, 0.0003], ["Si", 0.9979, 0.0029, 0.0004], ["Si", 0.1661, 0.3366, 0.9999], ["Si", 0.3313, 0.6661, 0.0003], ["Si", 0.3349, 0.169, 0.9987], ["Si", 0.4966, 0.5016, 0.9994], ["Si", 0.6678, 0.8336, 0.0004], ["Si", 0.4992, 0.9994, 0.9997], ["Si", 0.6641, 0.3338, 0.9991], ["Si", 0.8371, 0.669, 0.9999], ["Si", 0.8289, 0.1653, 0.0009], ["C", 0.1656, 0.669, 0.0134], ["C", 0.3339, 0.0021, 0.0132], ["C", 0.1684, 0.17, 0.013], ["C", 0.3316, 0.5011, 0.0141], ["C", 0.4989, 0.8334, 0.0139], ["C", 0.4984, 0.3349, 0.0131], ["C", 0.6671, 0.6658, 0.0133], ["C", 0.8322, 0.0009, 0.0143], ["C", 0.6628, 0.1668, 0.0136], ["C", 0.8314, 0.4995, 0.0138], ["C", 0.0004, 0.8365, 0.0142], ["C", 0.9984, 0.3346, 0.0139], ["Si", 0.1665, 0.6672, 0.0554], ["Si", 0.3336, 0.0006, 0.0553], ["Si", 0.1674, 0.1675, 0.0551], ["Si", 0.3331, 0.5, 0.0556], ["Si", 0.4998, 0.8335, 0.0554], ["Si", 0.4995, 0.3335, 0.0551], ["Si", 0.6668, 0.6663, 0.0551], ["Si", 0.8332, 1.0, 0.0556], ["Si", 0.6657, 0.1667, 0.0554], ["Si", 0.8326, 0.4995, 0.0554], ["Si", 0.9999, 0.8338, 0.0556], ["Si", 0.9998, 0.3336, 0.0555], ["C", 0.1667, 0.5, 0.0692], ["C", 0.3333, 0.8333, 0.0692], ["C", 0.1667, 1.0, 0.0692], ["C", 0.3333, 0.3333, 0.0692], ["C", 0.5, 0.6667, 0.0692], ["C", 0.5, 0.1667, 0.0692], ["C", 0.6667, 0.5, 0.0692], ["C", 0.8333, 0.8333, 0.0692], ["C", 0.6667, 1.0, 0.0692], ["C", 0.8333, 0.3333, 0.0692], ["C", 0.0, 0.6667, 0.0692], ["C", 0.0, 0.1667, 0.0692], ["Si", 0.1667, 0.5, 0.1109], ["Si", 0.3333, 0.8333, 0.1109], ["Si", 0.1667, 1.0, 0.1109], ["Si", 0.3333, 0.3333, 0.1109], ["Si", 0.5, 0.6667, 0.1109], ["Si", 0.5, 0.1667, 0.1109], ["Si", 0.6667, 0.5, 0.1109], ["Si", 0.8333, 0.8333, 0.1109], ["Si", 0.6667, 1.0, 0.1109], ["Si", 0.8333, 0.3333, 0.1109], ["Si", 0.0, 0.6667, 0.1109], ["Si", 0.0, 0.1667, 0.1109], ["C", 0.1667, 0.6667, 0.1248], ["C", 0.3333, 0.0, 0.1248], ["C", 0.1667, 0.1667, 0.1248], ["C", 0.3333, 0.5, 0.1248], ["C", 0.5, 0.8333, 0.1248], ["C", 0.5, 0.3333, 0.1248], ["C", 0.6667, 0.6667, 0.1248], ["C", 0.8333, 0.0, 0.1248], ["C", 0.6667, 0.1667, 0.1248], ["C", 0.8333, 0.5, 0.1248], ["C", 0.0, 0.8333, 0.1248], ["C", 0.0, 0.3333, 0.1248], ["Si", 0.1667, 0.6667, 0.1664], ["Si", 0.3333, 0.0, 0.1664], ["Si", 0.1667, 0.1667, 0.1664], ["Si", 0.3333, 0.5, 0.1664], ["Si", 0.5, 0.8333, 0.1664], ["Si", 0.5, 0.3333, 0.1664], ["Si", 0.6667, 0.6667, 0.1664], ["Si", 0.8333, 0.0, 0.1664], ["Si", 0.6667, 0.1667, 0.1664], ["Si", 0.8333, 0.5, 0.1664], ["Si", 0.0, 0.8333, 0.1664], ["Si", 0.0, 0.3333, 0.1664], ["C", 1.0, 0.5, 0.1801], ["C", 0.1667, 0.8333, 0.1801], ["C", 0.0, 0.0, 0.1801], ["C", 0.1667, 0.3333, 0.1801], ["C", 0.3333, 0.6667, 0.1801], ["C", 0.3333, 0.1667, 0.1801], ["C", 0.5, 0.5, 0.1801], ["C", 0.6667, 0.8333, 0.1801], ["C", 0.5, 1.0, 0.1801], ["C", 0.6667, 0.3333, 0.1801], ["C", 0.8333, 0.6667, 0.1801], ["C", 0.8333, 0.1667, 0.1801], ["Si", 1.0, 0.5, 0.2218], ["Si", 0.1667, 0.8333, 0.2218], ["Si", 0.0, 0.0, 0.2218], ["Si", 0.1667, 0.3333, 0.2218], ["Si", 0.3333, 0.6667, 0.2218], ["Si", 0.3333, 0.1667, 0.2218], ["Si", 0.5, 0.5, 0.2218], ["Si", 0.6667, 0.8333, 0.2218], ["Si", 0.5, 1.0, 0.2218], ["Si", 0.6667, 0.3333, 0.2218], ["Si", 0.8333, 0.6667, 0.2218], ["Si", 0.8333, 0.1667, 0.2218], ["C", 0.1667, 0.6667, 0.2357], ["C", 0.3333, 0.0, 0.2357], ["C", 0.1667, 0.1667, 0.2357], ["C", 0.3333, 0.5, 0.2357], ["C", 0.5, 0.8333, 0.2357], ["C", 0.5, 0.3333, 0.2357], ["C", 0.6667, 0.6667, 0.2357], ["C", 0.8333, 0.0, 0.2357], ["C", 0.6667, 0.1667, 0.2357], ["C", 0.8333, 0.5, 0.2357], ["C", 0.0, 0.8333, 0.2357], ["C", 0.0, 0.3333, 0.2357], ["H", 0.1667, 0.6667, 0.2593], ["H", 0.3333, 0.0, 0.2593], ["H", 0.1667, 0.1667, 0.2593], ["H", 0.3333, 0.5, 0.2593], ["H", 0.5, 0.8333, 0.2593], ["H", 0.5, 0.3333, 0.2593], ["H", 0.6667, 0.6667, 0.2593], ["H", 0.8333, 0.0, 0.2593], ["H", 0.6667, 0.1667, 0.2593], ["H", 0.8333, 0.5, 0.2593], ["H", 0.0, 0.8333, 0.2593], ["H", 0.0, 0.3333, 0.2593], ["Dy", 0.7307, 0.3628, 0.8015], ["O", 0.8294, 0.6723, 0.6414], ["O", 0.905, 0.7563, 0.8067], ["O", 0.1688, 0.8324, 0.6402], ["O", 0.8467, 0.4948, 0.8451], ["Dy", 0.5014, 0.2667, 0.7221], ["Dy", 0.8077, 0.3007, 0.873], ["O", 0.0001, 0.503, 0.9637], ["O", 0.8639, 0.9908, 0.8956], ["O", 0.5948, 0.4771, 0.82], ["O", 0.8512, 0.6631, 0.9023], ["O", 0.0951, 0.8083, 0.849], ["Ga", 0.4536, 0.0667, 0.848], ["O", 0.1694, 0.6589, 0.8975], ["O", 0.6597, 0.4632, 0.6962], ["Ga", 0.235, 0.1291, 0.8854], ["Ga", 0.2041, 0.3159, 0.7228], ["O", 0.4573, 0.5885, 0.7826], ["O", 0.9698, 0.3286, 0.9111], ["O", 0.2739, 0.2167, 0.7523], ["O", 0.7248, 0.7409, 0.7549], ["O", 0.5088, 0.8823, 0.725], ["Ga", 0.5054, 0.8269, 0.9484], ["Ga", 0.1621, 0.0389, 0.7339], ["O", 0.5817, 0.3391, 0.7652], ["Dy", 0.1829, 0.9951, 0.6684], ["O", 0.1025, 0.1232, 0.7042], ["O", 0.2792, 0.683, 0.6899], ["O", 0.4837, 0.7475, 0.9125], ["O", 0.3427, 0.6651, 0.6378], ["O", 0.1223, 0.3932, 0.6948], ["Dy", 0.3394, 0.5, 0.9263], ["Ga", 0.668, 0.0606, 0.7155], ["Dy", 0.9778, 0.1923, 0.6698], ["O", 0.4019, 0.4272, 0.7131], ["Dy", 0.5085, 0.6807, 0.738], ["O", 0.586, 0.696, 0.6911], ["Ga", 0.0656, 0.2028, 0.8297], ["O", 0.4049, 0.132, 0.8819], ["O", 0.818, 0.1676, 0.6372], ["Dy", 0.0349, 0.6801, 0.9295], ["O", 0.1015, 0.8824, 0.7584], ["Dy", 0.8257, 0.094, 0.7798], ["O", 0.6841, 0.3694, 0.9024], ["O", 0.8544, 0.3157, 0.6852], ["Dy", 0.1175, 0.9553, 0.8075], ["O", 0.6635, 0.8329, 0.9648], ["O", 0.7853, 0.2006, 0.7418], ["Dy", 0.4966, 0.8336, 0.6695], ["Dy", 0.2295, 0.7768, 0.7255], ["Dy", 0.6545, 0.5139, 0.8669], ["O", 0.4996, 0.9899, 0.9626], ["Dy", 0.9341, 0.8534, 0.8752], ["O", 0.0791, 0.3395, 0.7488], ["Dy", 0.4074, 0.3735, 0.7903], ["O", 0.9879, 0.0613, 0.8003], ["O", 0.965, 0.785, 0.6991], ["O", 0.6535, 0.333, 0.963], ["O", 0.3295, 0.1645, 0.6411], ["O", 0.827, 0.1719, 0.9651], ["Dy", 0.6794, 0.7201, 0.8048], ["O", 0.1599, 0.3505, 0.9633], ["Dy", 0.6289, 0.8895, 0.8802], ["Ga", 0.9819, 0.3284, 0.9502], ["Dy", 0.116, 0.4769, 0.7885], ["O", 0.6639, 0.8355, 0.6388], ["Ga", 0.6786, 0.1941, 0.6593], ["O", 0.3505, 0.0096, 0.8119], ["Ga", 0.5284, 0.5083, 0.6793], ["O", 0.4852, 0.4996, 0.9633], ["O", 0.1635, 0.8468, 0.9637], ["O", 0.4228, 0.8735, 0.8541], ["Ga", 0.9545, 0.3702, 0.722], ["O", 0.6884, 0.3493, 0.6398], ["O", 0.9861, 0.5597, 0.7221], ["O", 0.7072, 0.7482, 0.8554], ["O", 0.1613, 0.3521, 0.64], ["O", 0.1813, 0.6485, 0.8249], ["O", 0.1272, 0.0828, 0.8507], ["O", 0.8966, 0.2882, 0.8019], ["Ga", 0.1552, 0.0109, 0.9476], ["O", 0.9949, 0.0067, 0.6425], ["Ga", 0.9848, 0.6432, 0.8225], ["O", 0.0246, 0.517, 0.641], ["Dy", 0.8097, 0.828, 0.6735], ["O", 0.5217, 0.0164, 0.6396], ["O", 0.6337, 0.2057, 0.8379], ["Dy", 0.671, 0.5227, 0.9358], ["O", 0.9428, 0.5526, 0.7844], ["O", 0.6299, 0.9058, 0.7991], ["O", 0.8526, 0.6665, 0.9643], ["O", 0.4903, 0.4926, 0.6409], ["O", 0.3367, 0.6678, 0.964], ["Dy", 0.5465, 0.1649, 0.9256], ["Dy", 0.8925, 0.6837, 0.7486], ["O", 0.1297, 0.956, 0.9091], ["Ga", 0.997, 0.1831, 0.8954], ["O", 0.2954, 0.0151, 0.712], ["Dy", 0.3983, 0.8296, 0.8019], ["O", 0.7697, 0.0053, 0.6905], ["O", 0.2144, 0.3587, 0.8125], ["O", 0.1936, 0.2569, 0.904], ["O", 0.5072, 0.4951, 0.9021], ["O", 0.5712, 0.1332, 0.6938], ["O", 0.333, 0.1566, 0.9617], ["Dy", 0.876, 0.5411, 0.6745], ["O", 0.0025, 0.0091, 0.9646], ["Ga", 0.2226, 0.7419, 0.8624], ["Ga", 0.1893, 0.529, 0.662], ["O", 0.9615, 0.2278, 0.8578], ["O", 0.6499, 0.0905, 0.8962], ["O", 0.2805, 0.6963, 0.7641]]}, "structure_after_r2scan": {"lattice_angstrom": [[9.228, 5.328, 0.0], [-9.228, 5.328, 0.0], [0.0, 0.0, 45.401]], "sites_fractional": [["Si", 0.0059, 0.5024, 0.6042], ["Si", 0.1686, 0.8319, 0.6043], ["Si", 0.9998, 0.0003, 0.6046], ["Si", 0.1674, 0.3357, 0.6035], ["Si", 0.3363, 0.6663, 0.6018], ["Si", 0.3356, 0.1673, 0.6052], ["Si", 0.4994, 0.4981, 0.6052], ["Si", 0.6661, 0.8318, 0.603], ["Si", 0.5026, 0.002, 0.6034], ["Si", 0.6708, 0.3366, 0.6037], ["Si", 0.8328, 0.6668, 0.6047], ["Si", 0.8306, 0.1663, 0.6013], ["C", 0.1691, 0.6671, 0.5895], ["C", 0.3346, 0.0003, 0.5905], ["C", 0.1673, 0.1672, 0.5912], ["C", 0.3349, 0.4988, 0.5895], ["C", 0.5015, 0.8349, 0.5894], ["C", 0.5019, 0.3337, 0.5909], ["C", 0.6661, 0.6646, 0.5903], ["C", 0.8344, 0.9996, 0.5898], ["C", 0.6659, 0.1686, 0.5889], ["C", 0.8378, 0.5029, 0.5908], ["C", 0.0006, 0.8339, 0.591], ["C", 0.0003, 0.334, 0.5896], ["Si", 0.1667, 0.6667, 0.5481], ["Si", 0.3336, 0.0001, 0.5487], ["Si", 0.1666, 0.1665, 0.5488], ["Si", 0.3338, 0.4993, 0.5481], ["Si", 0.5001, 0.8337, 0.548], ["Si", 0.5002, 0.3332, 0.5488], ["Si", 0.6663, 0.6657, 0.5486], ["Si", 0.8339, 0.9996, 0.5481], ["Si", 0.6659, 0.1671, 0.5478], ["Si", 0.8343, 0.5007, 0.5486], ["Si", 0.9999, 0.8335, 0.5488], ["Si", 0.0002, 0.3339, 0.5481], ["C", 0.1667, 0.5, 0.5344], ["C", 0.3333, 0.8333, 0.5344], ["C", 0.1667, 1.0, 0.5344], ["C", 0.3333, 0.3333, 0.5344], ["C", 0.5, 0.6667, 0.5344], ["C", 0.5, 0.1667, 0.5344], ["C", 0.6667, 0.5, 0.5344], ["C", 0.8333, 0.8333, 0.5344], ["C", 0.6667, 1.0, 0.5344], ["C", 0.8333, 0.3333, 0.5344], ["C", 0.0, 0.6667, 0.5344], ["C", 0.0, 0.1667, 0.5344], ["Si", 0.1667, 0.5, 0.4927], ["Si", 0.3333, 0.8333, 0.4927], ["Si", 0.1667, 1.0, 0.4927], ["Si", 0.3333, 0.3333, 0.4927], ["Si", 0.5, 0.6667, 0.4927], ["Si", 0.5, 0.1667, 0.4927], ["Si", 0.6667, 0.5, 0.4927], ["Si", 0.8333, 0.8333, 0.4927], ["Si", 0.6667, 1.0, 0.4927], ["Si", 0.8333, 0.3333, 0.4927], ["Si", 0.0, 0.6667, 0.4927], ["Si", 0.0, 0.1667, 0.4927], ["C", 0.1667, 0.6667, 0.4788], ["C", 0.3333, 0.0, 0.4788], ["C", 0.1667, 0.1667, 0.4788], ["C", 0.3333, 0.5, 0.4788], ["C", 0.5, 0.8333, 0.4788], ["C", 0.5, 0.3333, 0.4788], ["C", 0.6667, 0.6667, 0.4788], ["C", 0.8333, 0.0, 0.4788], ["C", 0.6667, 0.1667, 0.4788], ["C", 0.8333, 0.5, 0.4788], ["C", 0.0, 0.8333, 0.4788], ["C", 0.0, 0.3333, 0.4788], ["Si", 0.1667, 0.6667, 0.4372], ["Si", 0.3333, 0.0, 0.4372], ["Si", 0.1667, 0.1667, 0.4372], ["Si", 0.3333, 0.5, 0.4372], ["Si", 0.5, 0.8333, 0.4372], ["Si", 0.5, 0.3333, 0.4372], ["Si", 0.6667, 0.6667, 0.4372], ["Si", 0.8333, 0.0, 0.4372], ["Si", 0.6667, 0.1667, 0.4372], ["Si", 0.8333, 0.5, 0.4372], ["Si", 0.0, 0.8333, 0.4372], ["Si", 0.0, 0.3333, 0.4372], ["C", 1.0, 0.5, 0.4235], ["C", 0.1667, 0.8333, 0.4235], ["C", 0.0, 0.0, 0.4235], ["C", 0.1667, 0.3333, 0.4235], ["C", 0.3333, 0.6667, 0.4235], ["C", 0.3333, 0.1667, 0.4235], ["C", 0.5, 0.5, 0.4235], ["C", 0.6667, 0.8333, 0.4235], ["C", 0.5, 1.0, 0.4235], ["C", 0.6667, 0.3333, 0.4235], ["C", 0.8333, 0.6667, 0.4235], ["C", 0.8333, 0.1667, 0.4235], ["Si", 1.0, 0.5, 0.3818], ["Si", 0.1667, 0.8333, 0.3818], ["Si", 0.0, 0.0, 0.3818], ["Si", 0.1667, 0.3333, 0.3818], ["Si", 0.3333, 0.6667, 0.3818], ["Si", 0.3333, 0.1667, 0.3818], ["Si", 0.5, 0.5, 0.3818], ["Si", 0.6667, 0.8333, 0.3818], ["Si", 0.5, 1.0, 0.3818], ["Si", 0.6667, 0.3333, 0.3818], ["Si", 0.8333, 0.6667, 0.3818], ["Si", 0.8333, 0.1667, 0.3818], ["C", 0.1667, 0.6667, 0.3679], ["C", 0.3333, 0.0, 0.3679], ["C", 0.1667, 0.1667, 0.3679], ["C", 0.3333, 0.5, 0.3679], ["C", 0.5, 0.8333, 0.3679], ["C", 0.5, 0.3333, 0.3679], ["C", 0.6667, 0.6667, 0.3679], ["C", 0.8333, 0.0, 0.3679], ["C", 0.6667, 0.1667, 0.3679], ["C", 0.8333, 0.5, 0.3679], ["C", 0.0, 0.8333, 0.3679], ["C", 0.0, 0.3333, 0.3679], ["H", 0.1667, 0.6667, 0.3443], ["H", 0.3333, 0.0, 0.3443], ["H", 0.1667, 0.1667, 0.3443], ["H", 0.3333, 0.5, 0.3443], ["H", 0.5, 0.8333, 0.3443], ["H", 0.5, 0.3333, 0.3443], ["H", 0.6667, 0.6667, 0.3443], ["H", 0.8333, 0.0, 0.3443], ["H", 0.6667, 0.1667, 0.3443], ["H", 0.8333, 0.5, 0.3443], ["H", 0.0, 0.8333, 0.3443], ["H", 0.0, 0.3333, 0.3443], ["Si", 0.9971, 0.5001, 0.0002], ["Si", 0.165, 0.8341, 0.0003], ["Si", 0.9971, 0.0008, 0.0001], ["Si", 0.1653, 0.3341, 0.9998], ["Si", 0.3304, 0.6634, 0.0005], ["Si", 0.3337, 0.1659, 0.9985], ["Si", 0.4962, 0.4995, 0.9995], ["Si", 0.6677, 0.8318, 0.0002], ["Si", 0.4982, 0.9964, 0.9997], ["Si", 0.6628, 0.3306, 0.9991], ["Si", 0.8364, 0.6669, 0.9995], ["Si", 0.8281, 0.1634, 0.0006], ["C", 0.1646, 0.6665, 0.0132], ["C", 0.3333, 0.9998, 0.0132], ["C", 0.1675, 0.1677, 0.0129], ["C", 0.331, 0.4986, 0.0141], ["C", 0.4983, 0.831, 0.0139], ["C", 0.4975, 0.3325, 0.0129], ["C", 0.6669, 0.6644, 0.0132], ["C", 0.8318, 0.9994, 0.0141], ["C", 0.6622, 0.1644, 0.0136], ["C", 0.8307, 0.4974, 0.0135], ["C", 0.9995, 0.8344, 0.014], ["C", 0.9979, 0.3328, 0.0136], ["Si", 0.1661, 0.6667, 0.0553], ["Si", 0.3335, 0.0002, 0.0552], ["Si", 0.1673, 0.1671, 0.055], ["Si", 0.333, 0.4995, 0.0555], ["Si", 0.4997, 0.833, 0.0554], ["Si", 0.4992, 0.3329, 0.0549], ["Si", 0.6668, 0.666, 0.055], ["Si", 0.8331, 0.9997, 0.0555], ["Si", 0.6655, 0.1662, 0.0553], ["Si", 0.8325, 0.4992, 0.0552], ["Si", 0.9996, 0.8334, 0.0554], ["Si", 0.9996, 0.3333, 0.0554], ["C", 0.1667, 0.5, 0.0692], ["C", 0.3333, 0.8333, 0.0692], ["C", 0.1667, 1.0, 0.0692], ["C", 0.3333, 0.3333, 0.0692], ["C", 0.5, 0.6667, 0.0692], ["C", 0.5, 0.1667, 0.0692], ["C", 0.6667, 0.5, 0.0692], ["C", 0.8333, 0.8333, 0.0692], ["C", 0.6667, 1.0, 0.0692], ["C", 0.8333, 0.3333, 0.0692], ["C", 0.0, 0.6667, 0.0692], ["C", 0.0, 0.1667, 0.0692], ["Si", 0.1667, 0.5, 0.1109], ["Si", 0.3333, 0.8333, 0.1109], ["Si", 0.1667, 1.0, 0.1109], ["Si", 0.3333, 0.3333, 0.1109], ["Si", 0.5, 0.6667, 0.1109], ["Si", 0.5, 0.1667, 0.1109], ["Si", 0.6667, 0.5, 0.1109], ["Si", 0.8333, 0.8333, 0.1109], ["Si", 0.6667, 1.0, 0.1109], ["Si", 0.8333, 0.3333, 0.1109], ["Si", 0.0, 0.6667, 0.1109], ["Si", 0.0, 0.1667, 0.1109], ["C", 0.1667, 0.6667, 0.1248], ["C", 0.3333, 0.0, 0.1248], ["C", 0.1667, 0.1667, 0.1248], ["C", 0.3333, 0.5, 0.1248], ["C", 0.5, 0.8333, 0.1248], ["C", 0.5, 0.3333, 0.1248], ["C", 0.6667, 0.6667, 0.1248], ["C", 0.8333, 0.0, 0.1248], ["C", 0.6667, 0.1667, 0.1248], ["C", 0.8333, 0.5, 0.1248], ["C", 0.0, 0.8333, 0.1248], ["C", 0.0, 0.3333, 0.1248], ["Si", 0.1667, 0.6667, 0.1664], ["Si", 0.3333, 0.0, 0.1664], ["Si", 0.1667, 0.1667, 0.1664], ["Si", 0.3333, 0.5, 0.1664], ["Si", 0.5, 0.8333, 0.1664], ["Si", 0.5, 0.3333, 0.1664], ["Si", 0.6667, 0.6667, 0.1664], ["Si", 0.8333, 0.0, 0.1664], ["Si", 0.6667, 0.1667, 0.1664], ["Si", 0.8333, 0.5, 0.1664], ["Si", 0.0, 0.8333, 0.1664], ["Si", 0.0, 0.3333, 0.1664], ["C", 1.0, 0.5, 0.1801], ["C", 0.1667, 0.8333, 0.1801], ["C", 0.0, 0.0, 0.1801], ["C", 0.1667, 0.3333, 0.1801], ["C", 0.3333, 0.6667, 0.1801], ["C", 0.3333, 0.1667, 0.1801], ["C", 0.5, 0.5, 0.1801], ["C", 0.6667, 0.8333, 0.1801], ["C", 0.5, 1.0, 0.1801], ["C", 0.6667, 0.3333, 0.1801], ["C", 0.8333, 0.6667, 0.1801], ["C", 0.8333, 0.1667, 0.1801], ["Si", 1.0, 0.5, 0.2218], ["Si", 0.1667, 0.8333, 0.2218], ["Si", 0.0, 0.0, 0.2218], ["Si", 0.1667, 0.3333, 0.2218], ["Si", 0.3333, 0.6667, 0.2218], ["Si", 0.3333, 0.1667, 0.2218], ["Si", 0.5, 0.5, 0.2218], ["Si", 0.6667, 0.8333, 0.2218], ["Si", 0.5, 1.0, 0.2218], ["Si", 0.6667, 0.3333, 0.2218], ["Si", 0.8333, 0.6667, 0.2218], ["Si", 0.8333, 0.1667, 0.2218], ["C", 0.1667, 0.6667, 0.2357], ["C", 0.3333, 0.0, 0.2357], ["C", 0.1667, 0.1667, 0.2357], ["C", 0.3333, 0.5, 0.2357], ["C", 0.5, 0.8333, 0.2357], ["C", 0.5, 0.3333, 0.2357], ["C", 0.6667, 0.6667, 0.2357], ["C", 0.8333, 0.0, 0.2357], ["C", 0.6667, 0.1667, 0.2357], ["C", 0.8333, 0.5, 0.2357], ["C", 0.0, 0.8333, 0.2357], ["C", 0.0, 0.3333, 0.2357], ["H", 0.1667, 0.6667, 0.2593], ["H", 0.3333, 0.0, 0.2593], ["H", 0.1667, 0.1667, 0.2593], ["H", 0.3333, 0.5, 0.2593], ["H", 0.5, 0.8333, 0.2593], ["H", 0.5, 0.3333, 0.2593], ["H", 0.6667, 0.6667, 0.2593], ["H", 0.8333, 0.0, 0.2593], ["H", 0.6667, 0.1667, 0.2593], ["H", 0.8333, 0.5, 0.2593], ["H", 0.0, 0.8333, 0.2593], ["H", 0.0, 0.3333, 0.2593], ["Dy", 0.7289, 0.3554, 0.8024], ["O", 0.828, 0.665, 0.6412], ["O", 0.9044, 0.7573, 0.8167], ["O", 0.1679, 0.8289, 0.6401], ["O", 0.8434, 0.4794, 0.846], ["Dy", 0.4968, 0.2562, 0.7224], ["Dy", 0.8066, 0.2863, 0.8734], ["O", 0.999, 0.4993, 0.963], ["O", 0.8643, 0.9754, 0.8935], ["O", 0.5917, 0.4628, 0.82], ["O", 0.8461, 0.6503, 0.9009], ["O", 0.1065, 0.7959, 0.8509], ["Ga", 0.4539, 0.0506, 0.8484], ["O", 0.1702, 0.6411, 0.8994], ["O", 0.6573, 0.4524, 0.6967], ["Ga", 0.2302, 0.1067, 0.8856], ["Ga", 0.2023, 0.3035, 0.7227], ["O", 0.4559, 0.577, 0.7828], ["O", 0.9689, 0.3134, 0.9105], ["O", 0.2767, 0.204, 0.7516], ["O", 0.7245, 0.7277, 0.7562], ["O", 0.5081, 0.8725, 0.7256], ["Ga", 0.5028, 0.8198, 0.9489], ["Ga", 0.1565, 0.024, 0.7344], ["O", 0.5846, 0.3327, 0.7647], ["Dy", 0.185, 0.992, 0.6679], ["O", 0.0949, 0.1079, 0.7048], ["O", 0.2815, 0.669, 0.6906], ["O", 0.4823, 0.7359, 0.9133], ["O", 0.3412, 0.6623, 0.6379], ["O", 0.1204, 0.3801, 0.6946], ["Dy", 0.3377, 0.4921, 0.9273], ["Ga", 0.6674, 0.0506, 0.7157], ["Dy", 0.9746, 0.1827, 0.6693], ["O", 0.3993, 0.414, 0.7126], ["Dy", 0.5112, 0.6739, 0.7385], ["O", 0.5867, 0.6863, 0.6915], ["Ga", 0.0713, 0.1909, 0.8302], ["O", 0.4033, 0.1159, 0.882], ["O", 0.817, 0.1627, 0.6371], ["Dy", 0.0342, 0.6789, 0.9292], ["O", 0.0863, 0.8658, 0.7586], ["Dy", 0.8249, 0.0824, 0.7812], ["O", 0.6846, 0.3586, 0.9025], ["O", 0.8536, 0.3062, 0.6852], ["Dy", 0.1177, 0.941, 0.8075], ["O", 0.6634, 0.8306, 0.9646], ["O", 0.7944, 0.1848, 0.7414], ["Dy", 0.498, 0.8259, 0.6695], ["Dy", 0.2278, 0.762, 0.7257], ["Dy", 0.6493, 0.4988, 0.8679], ["O", 0.4976, 0.9842, 0.9625], ["Dy", 0.9266, 0.8339, 0.8718], ["O", 0.0863, 0.3351, 0.7492], ["Dy", 0.4056, 0.363, 0.7902], ["O", 0.9956, 0.0558, 0.7993], ["O", 0.9504, 0.7605, 0.6992], ["O", 0.651, 0.3266, 0.9629], ["O", 0.3301, 0.161, 0.6411], ["O", 0.8261, 0.1704, 0.9648], ["Dy", 0.6762, 0.7057, 0.8061], ["O", 0.1594, 0.3472, 0.9632], ["Dy", 0.6279, 0.8757, 0.8813], ["Ga", 0.982, 0.3248, 0.9498], ["Dy", 0.1128, 0.4657, 0.7894], ["O", 0.6621, 0.8278, 0.6387], ["Ga", 0.6766, 0.1856, 0.6595], ["O", 0.3506, 0.9925, 0.8119], ["Ga", 0.5268, 0.4982, 0.6794], ["O", 0.4863, 0.4972, 0.9633], ["O", 0.1619, 0.8421, 0.9637], ["O", 0.4253, 0.8587, 0.855], ["Ga", 0.9577, 0.3584, 0.7217], ["O", 0.6884, 0.3428, 0.6402], ["O", 0.9881, 0.5468, 0.7222], ["O", 0.6921, 0.7288, 0.8563], ["O", 0.1587, 0.3457, 0.6398], ["O", 0.1846, 0.6299, 0.8265], ["O", 0.1314, 0.0686, 0.8499], ["O", 0.8935, 0.2819, 0.8011], ["Ga", 0.1524, 0.0049, 0.9475], ["O", 0.9951, 0.0007, 0.6425], ["Ga", 0.9852, 0.6331, 0.8253], ["O", 0.0239, 0.5113, 0.641], ["Dy", 0.8083, 0.8189, 0.6728], ["O", 0.5203, 0.0095, 0.6399], ["O", 0.6329, 0.1907, 0.8378], ["Dy", 0.6696, 0.5132, 0.9361], ["O", 0.9407, 0.5563, 0.7863], ["O", 0.6297, 0.891, 0.7995], ["O", 0.8511, 0.6627, 0.9637], ["O", 0.489, 0.4898, 0.641], ["O", 0.3351, 0.6622, 0.9641], ["Dy", 0.5455, 0.1563, 0.9259], ["Dy", 0.8845, 0.6647, 0.7456], ["O", 0.1234, 0.9364, 0.9093], ["Ga", 0.9961, 0.1678, 0.8954], ["O", 0.2871, 0.9966, 0.7121], ["Dy", 0.3968, 0.8121, 0.8032], ["O", 0.7626, 0.9942, 0.6892], ["O", 0.2149, 0.3488, 0.8125], ["O", 0.1904, 0.236, 0.9041], ["O", 0.5015, 0.4786, 0.9027], ["O", 0.5708, 0.1254, 0.6946], ["O", 0.3304, 0.1514, 0.9614], ["Dy", 0.8719, 0.5295, 0.674], ["O", 0.0012, 0.0063, 0.9642], ["Ga", 0.2266, 0.7238, 0.8642], ["Ga", 0.1892, 0.5202, 0.6616], ["O", 0.9619, 0.2137, 0.8573], ["O", 0.6485, 0.0794, 0.8965], ["O", 0.2772, 0.6852, 0.7649]]}, "definitions": "The barrier for holes is the channel's valence edge less the insulator's, and that for electrons is the insulator's conduction edge less the channel's. By our own rule, the glass's valence edge passes over one filled level for every 20 anions, which in oxides usually puts it 0.2 to 0.7 eV under the highest, and with nitrogen can put it further. Its conduction edge passes over up to as many empty levels that are spread over fewer than ten atoms.", "run_times": ["r²SCAN and HSE06 on the channel's crystal in our DFT code (8 atoms): 8 s on 16 vCPUs (Intel Xeon).", "melt, quench and vibrations of the glass with PET-MAD, 6 runs (105 atoms): 1,174 to 2,427 s each on 4 vCPUs (AMD EPYC, Intel Xeon).", "r²SCAN relaxation of the glass in our DFT code, 6 runs (105 atoms): 135 to 325 s each on 16 vCPUs (AMD EPYC, Intel Xeon).", "levels of the glass in our DFT code, once with HSE06 and twice with dielectric-dependent PBE0, 6 runs (105 atoms): 336 to 485 s each on 16 vCPUs (AMD EPYC, Intel Xeon).", "melt and quench of the insulator on the channel with PET-MAD, 10 runs (280 atoms): 1,109 to 2,265 s each on 16 vCPUs (AMD EPYC).", "r²SCAN relaxation of the stack in our DFT code, 10 runs (376 atoms): 251 to 474 s each on 16 vCPUs (AMD EPYC, Intel Xeon)."]}